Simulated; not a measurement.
{"title": "an adsorbed WO₂Cl taking Cl from the terrace, and leaving as WO₂Cl₂, on W(110) with 1 Cl on the cell's terrace", "sort": "a metal adatom's uptake of a ligand, and its desorption", "process": "chemical etching, by neutral molecules or atoms in a vacuum, with no ions, light or solvent", "equation": "*WO₂Cl + *Cl → WO₂Cl₂(g)", "notation": "A star marks an atom or group that is bound to the metal, and (g) one molecule in the gas. The adatom is written with every ligand that touches it, whether or not that also touches the terrace.", "surface": "W(110), with one W adatom as *WO₂Cl, and 1 further Cl on the terrace in each cell (0.9 per nm²). A learned potential relaxed 240 arrangements, and DFT 3 of the lowest that have just those ligands on the adatom, a further Cl near it and a whole terrace. The lowest that kept those ligands and the terrace in DFT began the search for paths. But the energies count from a form that r²SCAN+rVV10 puts about 0.14 eV lower. It came from a later check, which compared the minima that DFT had already met with any new ones that a learned potential proposed and DFT relaxed, with the further Cl at any distance. Another may be lower still.", "series": [{"series": "A metal's adatom takes a ligand from the terrace and desorbs (the element that it takes: Cl; the atoms of that element that it already has: 1; its other ligands, which are O atoms: 2; the atoms of that element on the cell's terrace: 1)", "what_changes": "the metal and its face", "here": "W on W(110)"}, {"series": "A metal's adatom takes a ligand from the terrace and desorbs (the metal and its face: W on W(110); the atoms of that element that it already has: 1; its other ligands, which are O atoms: 2; the atoms of that element on the cell's terrace: 1)", "what_changes": "the element that it takes", "here": "Cl"}, {"series": "A metal's adatom takes a ligand from the terrace and desorbs (the metal and its face: W on W(110); the element that it takes: Cl; its other ligands, which are O atoms: 2; the atoms of that element on the cell's terrace: 1)", "what_changes": "the atoms of that element that it already has", "here": 1}, {"series": "A metal's adatom takes a ligand from the terrace and desorbs (the metal and its face: W on W(110); the element that it takes: Cl; the atoms of that element that it already has: 1; the atoms of that element on the cell's terrace: 1)", "what_changes": "its other ligands, which are O atoms", "here": 2}, {"series": "A metal's adatom takes a ligand from the terrace and desorbs (the metal and its face: W on W(110); the element that it takes: Cl; the atoms of that element that it already has: 1; its other ligands, which are O atoms: 2)", "what_changes": "the atoms of that element on the cell's terrace", "here": 1}], "method": {"slab": "The slab was cut from the bulk crystal, with 4 atomic layers. The lowest 2 are held at the bulk's places. For this record DFT relaxed all but the 32 held atoms of the slab's 69 (W₆₅O₂Cl₂), in a periodic cell of 10.95 by 10.95 Å at 109° (1.13 nm²) that is 22.5 Å high.", "dft": "Plane-wave PAW DFT, with a cutoff of 540 eV (around which the plane waves fade out), a 3×3 mesh of k-points centred on Γ, Gaussian smearing of 0.2 eV and a dipole correction. Each gas is one molecule in a box, at the same cutoff. Structures were converged on r²SCAN+rVV10's own forces, to 0.03 eV/Å unless a doubt says otherwise, by our optimiser, in which a learned potential only chooses the next point. Each energy is then a single point with a search for lower electronic states, magnetic ones included. The values in rev-vdW-DF2 and RPBE are such single points on r²SCAN+rVV10's structures, and not those methods' own minima or saddles. RPBE has no dispersion term, so can put a state that dispersion binds, as it does a large adsorbed molecule, far too high.", "search": "Paths were searched with the potential PET-MAD (PET-MAD-S 1.6, learned from r²SCAN without spin), with D3(BJ) added. From 2 choices of reacting atoms it relaxed 109 poses with the bonds half made, tried to climb from 8 of them to saddles, and drove the bonds from 10 other starts, and found 11 paths, repeats included. The choices were of these sorts: with Cl pulled along the terrace; with Cl pulled off the terrace. 3 of the lowest paths were then tried in DFT. Each saddle has a negative curvature in DFT, and was followed down on both sides. A lower path, or another reaction altogether, may exist. Beside those counts, a second search from 25 new starts, with another learned potential, offered DFT two further paths. DFT's choice at that stage came from it. A further search with the first potential set a terrace's Cl down all around the group, and pulled it in from 8 places where it came to rest. That gave no path, or none that looked clearly better, for DFT to follow. The path from those searches leaves out a move of over 1 Å on the terrace. So a learned potential tried 247 hops, turns and uptakes, in search of a whole route, with any minima that the terrace's symmetry or an exchange of like atoms relates taken as one. DFT sized 2 routes, by a few steps of relaxation at new minima, and across the proposed modes of new saddles. The record gives the best that DFT then followed, with each saddle converged and followed down on both sides. Not every saddle's vibrations were calculated, and at those without, only a few directions were tested for a second negative curvature.", "zero_point_terms": "They are harmonic, from the vibrations of 9 atoms at and around the reacting bonds, with all the others held.", "warnings": "The optimiser's points go through the program's interface for dynamics, which can warn of a trajectory's energy whenever the search jumps to an unrelated structure. A real change of electronic state at a given structure shows against its single point, and is then listed as a doubt."}, "known_errors": ["This sort of step hasn't been checked against measurements. In a related check of 14 measured bonds of H, O, Cl and I atoms to metals, r²SCAN+rVV10 overbound by a mean 12% (28% in the four with a halogen), where RPBE erred by 5%.", "In 25 such steps whose site and path were searched again, from other seeds and harder, the barrier moved by a mean 0.09 eV (16%). It fell by 0.1 to 0.2 eV in four, and rose by 0.1 to 0.5 eV in six. ", "Energies are electronic ones, extrapolated to no smearing, with no zero-point, thermal or entropy terms and no spin–orbit coupling. They hold for this slab and coverage, and the slab's size wasn't varied for this case.", "The adatom stands for one that a step edge, an ion or earlier etching has supplied, and the cost of making it isn't included. Real metals often etch through a thicker reacted layer, or as dimers and trimers, which weren't calculated."], "reacting_bonds": {"mechanism_searched": "The adatom binds one more Cl, which may also stay bound to the terrace. The path ends at the adsorbed WO₂Cl₂, if that has a minimum, and the desorption is then given only as an energy.", "bonds_to_form": ["W65–Cl69"], "bonds_free_to_break_or_stay": ["W55–Cl69", "W56–Cl69", "W60–Cl69"]}, "outcome": "6 saddles were found on the path. The step's largest rise is from the surface before the step to the products apart. At the path's end the new ligand is on 1 terrace atom.", "values": [{"quantity": "barrier", "definition": "The energy of saddle 6 less that of the surface before the step. It's the path's largest rise from a minimum to a later saddle.", "eV": {"r²SCAN+rVV10": 0.75, "rev-vdW-DF2": 0.62, "RPBE": 0.39}, "agreement": "The slab's 2 methods with dispersion span 0.13 eV, or 17% of r²SCAN+rVV10's value.", "zero_point_term_to_add_eV": {"r²SCAN+rVV10": 0.01}}, {"quantity": "reverse barrier", "definition": "The energy of saddle 6 less that of the path's end. It's the largest such rise on the way back from the path's end, from a minimum that has the new bond, and before any clearly lower one that lacks it.", "eV": {"r²SCAN+rVV10": 0.06, "rev-vdW-DF2": 0.06, "RPBE": 0.03}, "agreement": "The slab's 2 methods with dispersion span 0.00 eV.", "zero_point_term_to_add_eV": {"r²SCAN+rVV10": -0.01}}, {"quantity": "largest rise", "definition": "Each method's own largest rise from one state to a later one, between the reactants and the products, among the states that it calculated. In r²SCAN+rVV10 it's from the surface before the step to the products apart.", "eV": {"r²SCAN+rVV10": 5.43, "rev-vdW-DF2": 4.8, "RPBE": 3.07}, "agreement": "The slab's 2 methods with dispersion span 0.63 eV, or 12% of r²SCAN+rVV10's value.", "zero_point_term_to_add_eV": {"r²SCAN+rVV10": 0.0}}, {"quantity": "reaction energy", "definition": "The energy of the products apart less that of the surface before the step. It's negative where the step releases energy. The surface after was relaxed from an earlier path's end, and may not be in its lowest form.", "eV": {"r²SCAN+rVV10": 5.43, "rev-vdW-DF2": 4.8, "RPBE": 3.07}, "agreement": "The slab's 2 methods with dispersion agree on the sign, and span 0.63 eV, or 12% of r²SCAN+rVV10's value. RPBE, without dispersion, has the same sign as r²SCAN+rVV10.", "zero_point_term_to_add_eV": {"r²SCAN+rVV10": 0.0}}, {"quantity": "reaction energy before anything leaves", "definition": "The energy of the path's end less that of the surface before the step. The path's end may not be the adsorbed product's lowest form.", "eV": {"r²SCAN+rVV10": 0.69, "rev-vdW-DF2": 0.56, "RPBE": 0.36}, "agreement": "The slab's 2 methods with dispersion agree on the sign, and span 0.13 eV, or 19% of r²SCAN+rVV10's value. RPBE, without dispersion, has the same sign as r²SCAN+rVV10.", "zero_point_term_to_add_eV": {"r²SCAN+rVV10": 0.02}}, {"quantity": "desorption energy of what leaves", "definition": "The energy of the products apart less that of the path's end. It includes the surface's relaxation afterwards, and no barrier to it was searched for. The path's end may not be the adsorbed product's lowest form.", "eV": {"r²SCAN+rVV10": 4.74, "rev-vdW-DF2": 4.24, "RPBE": 2.71}, "agreement": "The slab's 2 methods with dispersion agree on the sign, and span 0.50 eV, or 11% of r²SCAN+rVV10's value. RPBE, without dispersion, has the same sign as r²SCAN+rVV10.", "zero_point_term_to_add_eV": {"r²SCAN+rVV10": -0.02}}], "rate_constants": {"about": "log₁₀ of rates in s⁻¹ over one saddle at one site, by harmonic transition-state theory. Each takes its method's energies, and r²SCAN+rVV10's quantum vibrations of the atoms that the zero-point terms cover, with those under 50 cm⁻¹ raised to that. The spread is that of the methods with dispersion. It isn't the whole error, since tunnelling, other paths, anharmonic motion and the other atoms' entropy are left out. None is given where a barrier is too low for the theory, or from a molecule that the method binds by under 3kT. They haven't been checked against measurements, and aren't rates of growth or etching.", "tables": [{"of": "From the surface before the step over saddle 6. The products lie above this saddle, so the whole step can be far slower.", "rates": [{"celsius": 25, "log10_per_second": {"r²SCAN+rVV10": -0.3, "rev-vdW-DF2": 1.9, "RPBE": 5.8}, "spread_in_decades": 2.2}, {"celsius": 250, "log10_per_second": {"r²SCAN+rVV10": 5.3, "rev-vdW-DF2": 6.5, "RPBE": 8.7}, "spread_in_decades": 1.2}, {"celsius": 600, "log10_per_second": {"r²SCAN+rVV10": 8.2, "rev-vdW-DF2": 8.9, "RPBE": 10.2}, "spread_in_decades": 0.7}]}, {"of": "Backwards from the path's end over saddle 6.", "rates": [{"celsius": 25, "log10_per_second": {"r²SCAN+rVV10": 11.7, "rev-vdW-DF2": 11.7, "RPBE": null}, "spread_in_decades": 0.0}]}]}, "notes": ["A separate search found no form of the adsorbed product that lies more than 0.05 eV below the path's end in r²SCAN+rVV10."], "states": {"about": "All of these are r²SCAN+rVV10's, unless a key names another method. An atom's number is its place in the cell, and a bonded neighbour is any atom within about 1.3 times the sum of the covalent radii, which at a saddle can be a mere contact. Energies count from the surface before the step, with any arriving gas far away. An imaginary wavenumber is from DFT's curvature along a direction that the optimiser's model gave, so its size is a lower limit. Where a molecule has no bound empty level, its LUMO is a state of its box. A d band's centre is taken from 10 eV below the Fermi level to 5 eV above. The dipole is the whole cell's, and is positive where its positive end is on top.", "in_order": [{"state": "the surface before the step", "is": "a minimum", "energy_eV": 0.0, "lengths_Å": {"W65–Cl69": 4.78, "W55–Cl69": 2.59, "W56–Cl69": 4.66, "W60–Cl69": 5.15}, "bonded_neighbours_Å": {"W55": "Cl69 2.59, 10 W at 2.64 to 3.22", "W56": "O67 2.10, 11 W at 2.64 to 3.20", "W60": "10 W at 2.66 to 3.15", "W65": "O66 1.82, O67 2.20, Cl68 2.30, W53 2.58, W52 2.60, W49 2.85, W56 3.07", "Cl69": "W54 2.48, W50 2.56, W55 2.59"}, "bader_charges_e": {"W55": 0.09, "W56": 0.34, "W60": -0.01, "W65": 1.26, "Cl69": -0.62}, "work_function_eV": 5.21, "d_band_centres_from_the_fermi_level_eV": {"W55": -0.32, "W56": -0.41, "W60": -0.25, "W65": -0.38}, "dipole_e_Å": -0.09}, {"state": "the path's start", "is": "a minimum", "energy_eV": 0.0, "lengths_Å": {"W65–Cl69": 4.78, "W55–Cl69": 2.59, "W56–Cl69": 4.66, "W60–Cl69": 5.15}}, {"state": "saddle 1", "is": "a saddle", "energy_eV": 0.3, "lengths_Å": {"W65–Cl69": 5.08, "W55–Cl69": 2.49, "W56–Cl69": 4.54, "W60–Cl69": 4.57}, "angles_deg": {"W55–Cl69–W65": 122, "W56–Cl69–W65": 149, "W60–Cl69–W65": 143}, "imaginary_wavenumber_per_cm": 79, "bonded_neighbours_Å": {"W55": "Cl69 2.49, 10 W at 2.65 to 3.21", "W56": "O67 2.10, 11 W at 2.65 to 3.20", "W60": "10 W at 2.66 to 3.15", "W65": "O66 1.82, O67 2.20, Cl68 2.30, W53 2.58, W52 2.60, W49 2.86, W56 3.06", "Cl69": "W55 2.49, W54 2.50"}, "bader_charges_e": {"W55": 0.17, "W56": 0.33, "W60": -0.02, "W65": 1.27, "Cl69": -0.61}, "work_function_eV": 5.28, "dipole_e_Å": -0.13, "other_bonds_since_the_reactants": "W50–Cl69 parted"}, {"state": "intermediate 1", "is": "a minimum", "energy_eV": 0.06, "lengths_Å": {"W65–Cl69": 5.47, "W55–Cl69": 2.48, "W56–Cl69": 4.45, "W60–Cl69": 3.99}, "other_bonds_since_the_reactants": "W59–Cl69 formed, and W50–Cl69 parted"}, {"state": "saddle 2", "is": "a saddle", "energy_eV": 0.3, "lengths_Å": {"W65–Cl69": 5.71, "W55–Cl69": 2.49, "W56–Cl69": 3.96, "W60–Cl69": 3.37}, "angles_deg": {"W55–Cl69–W65": 65, "W56–Cl69–W65": 31, "W60–Cl69–W65": 65}, "imaginary_wavenumber_per_cm": 76, "bonded_neighbours_Å": {"W55": "Cl69 2.49, 10 W at 2.65 to 3.20", "W56": "O67 2.10, 11 W at 2.65 to 3.19", "W60": "10 W at 2.63 to 3.16", "W65": "O66 1.82, O67 2.20, Cl68 2.30, W53 2.58, W52 2.59, W49 2.85, W56 3.05", "Cl69": "W55 2.49, W59 2.49"}, "bader_charges_e": {"W55": 0.16, "W56": 0.35, "W60": 0.02, "W65": 1.26, "Cl69": -0.6}, "work_function_eV": 5.27, "dipole_e_Å": -0.12, "other_bonds_since_the_reactants": "W59–Cl69 formed, and W50–Cl69 and W54–Cl69 parted"}, {"state": "intermediate 2", "is": "a minimum", "energy_eV": 0.04, "lengths_Å": {"W65–Cl69": 5.25, "W55–Cl69": 2.57, "W56–Cl69": 3.48, "W60–Cl69": 2.56}, "bonded_neighbours_Å": {"W55": "Cl69 2.57, 10 W at 2.68 to 3.17", "W56": "O67 2.09, 11 W at 2.71 to 3.16", "W60": "Cl69 2.56, 10 W at 2.70 to 3.16", "W65": "O66 1.82, O67 2.20, Cl68 2.30, W53 2.59, W52 2.59, W49 2.85, W56 3.02", "Cl69": "W59 2.49, W60 2.56, W55 2.57"}, "bader_charges_e": {"W55": 0.09, "W56": 0.38, "W60": 0.14, "W65": 1.25, "Cl69": -0.62}, "work_function_eV": 5.2, "dipole_e_Å": -0.08, "other_bonds_since_the_reactants": "W59–Cl69 formed, and W50–Cl69 and W54–Cl69 parted"}, {"state": "saddle 3", "is": "a saddle", "energy_eV": 0.13, "lengths_Å": {"W65–Cl69": 5.28, "W55–Cl69": 2.57, "W56–Cl69": 3.48, "W60–Cl69": 2.57}, "angles_deg": {"W55–Cl69–W65": 73, "W56–Cl69–W65": 33, "W60–Cl69–W65": 77}, "imaginary_wavenumber_per_cm": 16, "bonded_neighbours_Å": {"W55": "Cl69 2.57, 10 W at 2.68 to 3.18", "W56": "O67 2.06, 11 W at 2.73 to 3.18", "W60": "Cl69 2.57, 10 W at 2.70 to 3.18", "W65": "O66 1.85, O67 1.97, Cl68 2.29, W52 2.53, W53 2.73, W49 2.84, W56 3.04", "Cl69": "W59 2.49, W60 2.57, W55 2.57"}, "bader_charges_e": {"W55": 0.08, "W56": 0.41, "W60": 0.12, "W65": 1.41, "Cl69": -0.62}, "work_function_eV": 5.15, "dipole_e_Å": -0.05, "other_bonds_since_the_reactants": "W59–Cl69 formed, and W50–Cl69, W54–Cl69 and W57–O67 parted"}, {"state": "intermediate 3", "is": "a minimum", "energy_eV": 0.12, "lengths_Å": {"W65–Cl69": 5.32, "W55–Cl69": 2.57, "W56–Cl69": 3.47, "W60–Cl69": 2.57}, "other_bonds_since_the_reactants": "W59–Cl69 formed, and W50–Cl69, W54–Cl69 and W57–O67 parted"}, {"state": "saddle 4", "is": "a saddle", "energy_eV": 0.25, "lengths_Å": {"W65–Cl69": 5.45, "W55–Cl69": 2.57, "W56–Cl69": 3.51, "W60–Cl69": 2.57}, "angles_deg": {"W55–Cl69–W65": 73, "W56–Cl69–W65": 35, "W60–Cl69–W65": 79}, "imaginary_wavenumber_per_cm": 108, "bonded_neighbours_Å": {"W55": "Cl69 2.57, 10 W at 2.68 to 3.19", "W56": "11 W at 2.70 to 3.29", "W60": "Cl69 2.57, 10 W at 2.68 to 3.19", "W65": "O66 1.82, O67 1.84, Cl68 2.26, W52 2.52, W49 2.88, W53 2.99, W56 3.29", "Cl69": "W59 2.48, W55 2.57, W60 2.57"}, "bader_charges_e": {"W55": 0.11, "W56": 0.14, "W60": 0.1, "W65": 1.6, "Cl69": -0.63}, "work_function_eV": 4.89, "dipole_e_Å": 0.12, "other_bonds_since_the_reactants": "W59–Cl69 formed, and W50–Cl69, W54–Cl69, W56–O67 and W57–O67 parted"}, {"state": "intermediate 4", "is": "a minimum", "energy_eV": 0.15, "lengths_Å": {"W65–Cl69": 5.56, "W55–Cl69": 2.58, "W56–Cl69": 3.54, "W60–Cl69": 2.57}, "other_bonds_since_the_reactants": "W59–Cl69 formed, and W50–Cl69, W54–Cl69, W56–O67 and W57–O67 parted"}, {"state": "saddle 5", "is": "a saddle", "energy_eV": 0.35, "lengths_Å": {"W65–Cl69": 4.85, "W55–Cl69": 2.52, "W56–Cl69": 2.95, "W60–Cl69": 2.51}, "angles_deg": {"W55–Cl69–W65": 91, "W56–Cl69–W65": 44, "W60–Cl69–W65": 94}, "imaginary_wavenumber_per_cm": 117, "bonded_neighbours_Å": {"W55": "Cl69 2.52, 10 W at 2.69 to 3.25", "W56": "11 W at 2.67 to 3.41, Cl69 2.95", "W60": "Cl69 2.51, 10 W at 2.70 to 3.25", "W65": "O66 1.81, O67 1.84, Cl68 2.27, W52 2.59, W49 2.85, W53 2.87, W56 3.41", "Cl69": "W60 2.51, W55 2.52, W56 2.95, W59 2.95"}, "bader_charges_e": {"W55": 0.09, "W56": 0.11, "W60": 0.08, "W65": 1.57, "Cl69": -0.62}, "work_function_eV": 4.93, "dipole_e_Å": 0.09, "other_bonds_since_the_reactants": "W59–Cl69 formed, and W50–Cl69, W54–Cl69, W56–O67 and W57–O67 parted"}, {"state": "intermediate 5", "is": "a minimum", "energy_eV": 0.17, "lengths_Å": {"W65–Cl69": 4.18, "W55–Cl69": 2.57, "W56–Cl69": 2.5, "W60–Cl69": 2.57}, "other_bonds_since_the_reactants": "W50–Cl69, W54–Cl69, W56–O67 and W57–O67 parted"}, {"state": "saddle 6", "is": "a saddle", "energy_eV": 0.75, "lengths_Å": {"W65–Cl69": 3.02, "W55–Cl69": 3.43, "W56–Cl69": 2.41, "W60–Cl69": 3.36}, "angles_deg": {"W55–Cl69–W65": 113, "W56–Cl69–W65": 74, "W60–Cl69–W65": 121}, "imaginary_wavenumber_per_cm": 88, "bonded_neighbours_Å": {"W55": "10 W at 2.67 to 3.16", "W56": "Cl69 2.41, 11 W at 2.72 to 3.28", "W60": "10 W at 2.67 to 3.16", "W65": "O66 1.82, O67 1.87, Cl68 2.27, W52 2.59, W53 2.86, W49 2.87, W56 3.28", "Cl69": "W56 2.41"}, "bader_charges_e": {"W55": 0.0, "W56": 0.33, "W60": -0.01, "W65": 1.62, "Cl69": -0.6}, "work_function_eV": 5.24, "dipole_e_Å": -0.11, "other_bonds_since_the_reactants": "W50–Cl69, W54–Cl69, W56–O67 and W57–O67 parted"}, {"state": "the path's end", "is": "a minimum", "energy_eV": 0.69, "lengths_Å": {"W65–Cl69": 2.59, "W55–Cl69": 3.68, "W56–Cl69": 2.46, "W60–Cl69": 3.74}, "bonded_neighbours_Å": {"W55": "10 W at 2.67 to 3.17", "W56": "Cl69 2.46, 11 W at 2.72 to 3.23", "W60": "10 W at 2.66 to 3.17", "W65": "O66 1.87, O67 1.90, Cl68 2.29, Cl69 2.59, W52 2.57, W53 2.86, W49 2.87, W56 3.20", "Cl69": "W56 2.46, W65 2.59"}, "bader_charges_e": {"W55": -0.01, "W56": 0.31, "W60": -0.03, "W65": 1.62, "Cl69": -0.61}, "work_function_eV": 5.33, "dipole_e_Å": -0.16, "other_bonds_since_the_reactants": "W50–Cl69, W54–Cl69, W56–O67 and W57–O67 parted"}, {"state": "the surface after the step", "is": "a minimum", "bonded_neighbours_Å": {"W55": "10 W at 2.68 to 3.16", "W56": "10 W at 2.68 to 3.16", "W60": "10 W at 2.68 to 3.16"}, "bader_charges_e": {"W55": -0.06, "W56": -0.06, "W60": -0.06}, "work_function_eV": 4.99, "dipole_e_Å": 0.06}, {"state": "the leaving gas", "is": "a molecule of WO₂Cl₂", "lengths_Å": {"W65–Cl69": 2.24}, "bonded_neighbours_Å": {"W65": "O67 1.70, O66 1.70, Cl68 2.24, Cl69 2.24", "Cl69": "W65 2.24"}, "bader_charges_e": {"W65": 2.65, "Cl69": -0.49}, "homo_lumo_gap_eV": {"r²SCAN+rVV10": 4.45}}]}, "structures": {"about": "Positions in Å of the reacting groups and the atoms that hold them, with the vacuum along +z. The minima and saddles are r²SCAN+rVV10's. The slab is periodic in its plane, so two bonded atoms may be printed a cell apart.", "the path's start": "W49 3.59 5.16 12.85; W50 2.70 7.75 12.67; W52 4.59 2.58 12.68; W53 6.36 5.25 12.58; W54 5.54 7.73 12.65; W55 8.20 0.06 12.68; W56 7.34 2.56 12.71; W57 9.10 5.12 12.73; W59 10.98 0.00 12.64; W60 10.09 2.52 12.63; W65 5.47 4.01 14.66; O66 3.95 5.01 14.82; O67 7.56 4.21 14.00; Cl68 6.23 2.95 16.55; Cl69 7.86 -1.70 14.54", "saddle 1": "W49 3.60 5.17 12.84; W50 2.70 7.74 12.62; W52 4.59 2.57 12.68; W53 6.36 5.26 12.58; W54 5.52 7.75 12.67; W55 8.18 0.05 12.70; W56 7.34 2.56 12.70; W57 9.10 5.12 12.73; W59 11.00 0.00 12.63; W60 10.10 2.54 12.62; W65 5.47 4.00 14.65; O66 3.95 4.98 14.83; O67 7.56 4.21 13.99; Cl68 6.25 2.96 16.55; Cl69 8.70 -1.26 14.74", "saddle 2": "W49 3.60 5.18 12.86; W50 2.73 7.74 12.63; W52 4.59 2.56 12.67; W53 6.36 5.26 12.59; W54 5.47 7.73 12.61; W55 8.19 0.06 12.69; W56 7.35 2.57 12.70; W57 9.10 5.12 12.73; W59 10.99 -0.03 12.70; W60 10.11 2.57 12.61; W65 5.47 3.98 14.65; O66 3.95 4.96 14.84; O67 7.56 4.21 13.99; Cl68 6.27 2.91 16.53; Cl69 9.58 0.02 14.75", "saddle 3": "W49 3.61 5.20 12.87; W50 2.75 7.77 12.63; W52 4.55 2.54 12.65; W53 6.38 5.24 12.63; W54 5.48 7.74 12.62; W55 8.18 0.04 12.67; W56 7.28 2.62 12.73; W57 9.16 5.15 12.65; W59 11.00 -0.04 12.68; W60 10.07 2.60 12.67; W65 5.29 3.82 14.70; O66 3.85 4.98 14.82; O67 7.20 4.01 14.24; Cl68 5.54 2.60 16.62; Cl69 9.69 0.91 14.57", "saddle 4": "W49 3.60 5.19 12.83; W50 2.75 7.76 12.63; W52 4.53 2.53 12.64; W53 6.43 5.20 12.70; W54 5.49 7.73 12.61; W55 8.17 0.03 12.67; W56 7.26 2.60 12.69; W57 9.16 5.16 12.62; W59 11.00 -0.04 12.67; W60 10.02 2.62 12.68; W65 5.00 3.67 14.83; O66 3.80 5.03 14.84; O67 6.68 4.40 14.61; Cl68 4.74 2.13 16.47; Cl69 9.69 0.90 14.56", "saddle 5": "W49 3.58 5.18 12.81; W50 2.74 7.76 12.62; W52 4.56 2.56 12.69; W53 6.45 5.19 12.79; W54 5.48 7.75 12.61; W55 8.18 -0.03 12.65; W56 7.26 2.56 12.67; W57 9.14 5.18 12.62; W59 10.98 -0.02 12.68; W60 10.04 2.62 12.65; W65 5.02 3.86 14.88; O66 3.65 5.04 14.83; O67 6.47 4.99 14.78; Cl68 5.03 2.29 16.53; Cl69 9.12 1.29 14.57", "saddle 6": "W49 3.59 5.16 12.83; W50 2.73 7.75 12.64; W52 4.56 2.56 12.65; W53 6.45 5.21 12.77; W54 5.48 7.76 12.61; W55 8.21 0.00 12.63; W56 7.27 2.55 12.73; W57 9.15 5.19 12.61; W59 10.95 0.01 12.64; W60 10.04 2.58 12.64; W65 5.11 3.80 14.86; O66 3.73 4.99 14.83; O67 6.44 5.09 14.72; Cl68 4.57 2.34 16.52; Cl69 7.74 2.35 15.08", "the path's end": "W49 3.60 5.15 12.87; W50 2.73 7.75 12.64; W52 4.55 2.55 12.64; W53 6.45 5.22 12.77; W54 5.48 7.77 12.61; W55 8.21 0.00 12.63; W56 7.28 2.55 12.77; W57 9.15 5.18 12.61; W59 10.95 0.01 12.64; W60 10.04 2.59 12.63; W65 5.14 3.74 14.84; O66 3.76 4.99 14.81; O67 6.40 5.15 14.69; Cl68 4.25 2.38 16.44; Cl69 7.36 2.45 15.23"}, "run_times": ["search for an adatom's site with the learned potential PET-MAD and D3(BJ), 2 runs (69 atoms): 283 to 472 s each on 16 vCPUs (Intel Xeon).", "r²SCAN+rVV10 relaxation, with the learned potential PET-MAD choosing the steps, 11 runs (64 to 69 atoms): 107 to 808 s each on 16 vCPUs (AMD EPYC, AMD EPYC 9755, Intel Xeon).", "r²SCAN+rVV10 single point, with a search for lower electronic states, 28 runs (64 to 69 atoms): 459 to 2,582 s each on 16 vCPUs (AMD EPYC, AMD EPYC 9755, Intel Xeon, Intel Xeon 6975P-C, Intel Xeon Platinum 8259CL, Intel Xeon Platinum 8375C).", "r²SCAN+rVV10 relaxations of a molecule in the DFT code, from several shapes and spins (5 atoms): 191 s on 8 vCPUs (AMD EPYC).", "search for the step's paths with the learned potential PET-MAD and D3(BJ) (69 atoms): 1,228 s on 16 vCPUs (Intel Xeon).", "starts for a second search with the learned potential PET-MAD and D3(BJ) (69 atoms): 208 s on 8 vCPUs (Intel Xeon).", "searches for saddles and their ends with a learned potential, and not DFT, 6 runs (69 atoms): 38 to 182 s each on one shared H100.", "single points on a second search's paths with the learned potential PET-MAD and D3(BJ) (69 atoms): 64 s on 4 vCPUs (Intel Xeon).", "r²SCAN+rVV10 search for saddles and their ends in the DFT code, with the learned potential PET-MAD choosing the steps, 2 runs (69 atoms): 7,437 to 12,231 s each on 16 vCPUs (AMD EPYC, AMD EPYC 9755).", "r²SCAN+rVV10 relaxation of a molecule in the DFT code, with the learned potential PET-MAD choosing the steps, 2 runs (5 atoms): 26 to 53 s each on 8 vCPUs (AMD EPYC).", "r²SCAN+rVV10 single point of a molecule in the DFT code, with a search for lower electronic states, 2 runs (5 atoms): 44 to 62 s each on 8 vCPUs (AMD EPYC).", "rev-vdW-DF2 single point of a molecule in the DFT code, with a search for lower electronic states (5 atoms): 37 s on 8 vCPUs (AMD EPYC).", "RPBE single point of a molecule in the DFT code, with a search for lower electronic states (5 atoms): 19 s on 8 vCPUs (AMD EPYC).", "rev-vdW-DF2 single point, with a search for lower electronic states, 4 runs (69 atoms): 550 to 817 s each on 16 vCPUs (AMD EPYC 9755).", "RPBE single point, with a search for lower electronic states, 4 runs (69 atoms): 523 to 642 s each on 16 vCPUs (AMD EPYC 9755).", "rev-vdW-DF2 single points on 4 structures in the DFT code, with a search for lower electronic states (69 atoms): 2,542 s on 16 vCPUs (AMD EPYC 9755).", "RPBE single points on 4 structures in the DFT code, with a search for lower electronic states (69 atoms): 2,277 s on 16 vCPUs (AMD EPYC 9755).", "r²SCAN+rVV10 force constants by finite differences in the DFT code, 10 runs (64 to 69 atoms): 571 to 5,916 s each on 16 vCPUs (AMD EPYC, AMD EPYC 9755).", "r²SCAN+rVV10 force constants by finite differences in the DFT code (5 atoms): 164 s on 8 vCPUs (AMD EPYC).", "search for paths from an adatom's other sides with the learned potential PET-MAD and D3(BJ) (69 atoms): 911 s on 16 vCPUs (AMD EPYC).", "relaxations with a learned potential, and not DFT (69 atoms): 1 s on one shared H100.", "r²SCAN+rVV10 rough relaxation of a proposed saddle across its mode in the DFT code, with the learned potential PET-MAD choosing the steps, 8 runs (69 atoms): 211 to 482 s each on 16 vCPUs (AMD EPYC 9755).", "r²SCAN+rVV10 rough relaxation of a proposed minimum in the DFT code, with the learned potential PET-MAD choosing the steps, 6 runs (69 atoms): 260 to 584 s each on 16 vCPUs (AMD EPYC 9755).", "rev-vdW-DF2 single points on 7 structures in the DFT code, with a search for lower electronic states (69 atoms): 4,853 s on 16 vCPUs (AMD EPYC 9755).", "RPBE single points on 7 structures in the DFT code, with a search for lower electronic states (69 atoms): 6,835 s on 16 vCPUs (AMD EPYC 9755)."]}